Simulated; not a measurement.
{"material": "Mo₂N on InAlP₂(110)", "family": "metallic compounds on III–V and II–VI semiconductors", "design": {"semiconductor": "InAlP2", "face": "(110)", "contact": "Mo2N"}, "name": "Mo₂N on InAlP₂(110)", "semiconductor": "InAlP2", "semiconductor_face": "(110)", "contact": "Mo2N", "contact_structure": "relaxed from COD 1541975", "contact_space_group": "I4_1/amd", "spin": "none, so any magnetic order is left out", "terminating_element": null, "segregated_element": null, "method": "Periodic cells of alternating semiconductor and contact, each with two interfaces and its own orientation of the contact, which takes the strain. The learned potential PET-MAD chose each cell's endings and arrangement. Our DFT code then relaxed all but the semiconductor's middle in r²SCAN (PAW, 480 eV). A barrier joins r²SCAN's Fermi level to the bulk's HSE06 band edges through the electrostatic potential in that middle, with spin–orbit coupling in the valence edge. It and the interface energy are means of the cell's two interfaces. The interface energy is against the bulk semiconductor and the strained contact, whose strain energy is the learned potential's, at the chemical potentials given, which are in the middle of any range that is left free, and against the pure element for any added atoms. That with no reservoir has each cell at the potentials that favour it least, of those that the two crystals allow with the difference between the two mixed elements held as given. A relaxation has settled once its forces are under 0.12 eV/Å and the next step promises under 0.03 eV, or once they are under 0.35 eV/Å and two steps have gained under 0.03 eV.", "check_against_measurements": {"summary": "This method failed its comparison with measurements on such contacts. Against 47 published barriers of cleanly laid contacts on III–V crystals, nearly all pure metals and two on an antimony-covered face, it was 0.30 eV off (root mean square), and 0.19 eV too low on average. The difference between two contacts on one crystal was 0.22 eV off, which is worse than the 0.17 eV of predicting none, though the difference between two semiconductors under one metal did beat that. These compounds, the ordered alloys and interface energies are unchecked. So these values are this method's, and aren't known to be a real contact's.", "properties": {}}, "notes": ["every interface is clean and at 0 K; the search lets the outer 3 to 4 Å of each crystal mix, which for a reactive metal can take up most or all of the contact, as that may be only 11 Å thick", "the search is short and can miss the lowest arrangement, and the barriers have no image lowering or band bending", "the k-mesh is shifted to leave out the zone's centre, so states at a band's very edge aren't sampled; a negative barrier means that the Fermi level lies in the band, and its size is rough", "VASP supplied the band edges' small steps from the k-mesh to the true extrema, and the spin–orbit shift", "the two mixed elements' chemical potentials differ as the energies of formation of InP and AlP do, or as nearly as the contact allows", "InAlP₂ is an ordered crystal, which stands for the alloy with equal parts"], "caution": "Some of these results are doubtful; see the notes after them.", "electron_barrier_eV": 1.01, "hole_barrier_eV": 1.23, "hse06_band_gap_eV": 2.23, "interface_energy_J_per_m2": 1.02, "interface_energy_with_no_reservoir_J_per_m2": 1.31, "values_are": "means over the cells", "cells_without_a_result": 0, "barrier_standard_error_eV": 0.25, "barrier_standard_error_is": "from these cells' scatter", "chemical_potentials_against_the_elements_eV": {"In": -0.36, "Al": -1.1, "P": -0.36, "Mo": -0.24, "N": -0.48}, "cells": [{"contact_face": "(001)", "contact_strains_percent": [-0.0, -5.4], "area_angstrom2": 68.5, "formula": "Al18In18Mo63N32P39", "electron_barrier_eV": 1.25, "hole_barrier_eV": 0.98, "interface_energy_J_per_m2": 1.06, "k_mesh": [6, 2, 1], "largest_force_eV_per_angstrom": 0.11, "relaxation_settled": true, "thickest_mixed_layer_angstrom": 0.0, "contact_atoms": 95, "contact_atoms_over_3.6_angstrom_from_the_semiconductors": 66, "structure_from_the_learned_potential": {"lattice_angstrom": [[0.0, 5.692, 0.0], [-12.035, 0.0, 0.0], [2.573, -2.393, 41.728]], "species": ["N", "N", "N", "N", "Mo", "Mo", "Mo", "Mo", "Mo", "Mo", "Mo", "Mo", "Mo", "Mo", "Mo", "Mo", "Mo", "Mo", "Mo", "Mo", "N", "N", "N", "N", "P", "In", "In", "P", "P", "Al", "P", "P", "P", "Al", "Al", "In", "In", "P", "In", "P", "P", "Al", "P", "Al", "P", "Al", "P", "In", "In", "In", "P", "P", "P", "Al", "P", "Al", "P", "Al", "P", "In", "In", "In", "P", "P", "P", "Al", "P", "Al", "P", "Al", "P", "In", "In", "In", "P", "P", "P", "Al", "P", "Al", "P", "Al", "P", "P", "P", "P", "In", "In", "In", "Al", "Al", "Al", "P", "P", "P", "P", "P", "P", "In", "Mo", "Mo", "N", "Mo", "Mo", "N", "N", "N", "Mo", "Mo", "Mo", "Mo", "Mo", "Mo", "Mo", "Mo", "N", "N", "Mo", "N", "N", "Mo", "Mo", "N", "N", "N", "N", "Mo", "Mo", "Mo", "Mo", "Mo", "Mo", "Mo", "Mo", "Mo", "Mo", "Mo", "Mo", "Mo", "Mo", "Mo", "Mo", "N", "N", "N", "N", "N", "N", "N", "N", "Mo", "Mo", "Mo", "Mo", "Mo", "Mo", "Mo", "Mo", "Mo", "Mo", "Mo", "Mo", "Mo", "Mo", "Mo", "Mo", "N", "N", "N", "N"], "cartesian_positions_angstrom": [[-0.518, 3.456, -16.253], [-6.51, 3.455, -16.259], [-3.502, 0.632, -16.244], [-9.541, 0.639, -16.259], [-11.047, 4.886, -16.102], [-5.01, 4.899, -16.098], [-8.027, 2.06, -16.064], [-7.999, 4.918, -16.043], [-2.008, 2.046, -16.0], [-11.045, 2.042, -15.967], [-4.994, 2.055, -15.96], [-1.989, 4.904, -15.951], [-9.409, 0.554, -14.189], [-6.619, 3.534, -14.169], [-6.623, 0.56, -14.152], [-9.449, 3.526, -14.142], [-0.546, 0.551, -14.106], [-0.506, 3.464, -14.109], [-3.51, 3.492, -14.103], [-3.468, 0.581, -14.106], [-10.994, 4.905, -14.041], [-5.062, 4.913, -14.036], [-8.024, 2.042, -13.909], [-2.007, 2.038, -13.835], [-8.032, 4.861, -12.508], [-10.978, 2.14, -12.181], [-5.041, 2.181, -12.171], [-0.927, 4.828, -12.026], [-3.08, 4.831, -12.027], [-8.02, 5.668, -10.221], [-2.0, 1.571, -10.091], [-5.922, 1.191, -10.043], [-10.112, 1.189, -10.023], [-0.22, 5.754, -9.882], [-3.782, 5.757, -9.88], [-6.01, 2.834, -8.067], [-10.031, 2.843, -8.062], [-8.017, 4.414, -8.132], [-2.005, 2.846, -7.988], [-4.003, 4.376, -7.972], [-0.007, 4.376, -7.972], [-8.024, 0.0, -6.018], [-10.03, 1.294, -6.018], [-4.012, 0.0, -6.018], [-6.018, 1.294, -6.018], [-12.035, 0.0, -6.018], [-2.006, 1.294, -6.018], [-10.03, 2.846, -4.012], [-6.018, 2.846, -4.012], [-2.006, 2.846, -4.012], [-8.024, 4.398, -4.012], [-4.012, 4.398, -4.012], [-12.035, 4.398, -4.012], [-8.024, 0.0, -2.006], [-10.03, 1.294, -2.006], [-4.012, 0.0, -2.006], [-6.018, 1.294, -2.006], [-12.035, 0.0, -2.006], [-2.006, 1.294, -2.006], [-10.03, 2.846, 0.0], [-6.018, 2.846, 0.0], [-2.006, 2.846, 0.0], [-8.024, 4.398, 0.0], [-4.012, 4.398, 0.0], [-12.035, 4.398, 0.0], [-8.024, 0.0, 2.006], [-10.03, 1.294, 2.006], [-4.012, 0.0, 2.006], [-6.018, 1.294, 2.006], [-12.035, 0.0, 2.006], [-2.006, 1.294, 2.006], [-10.03, 2.846, 4.012], [-6.018, 2.846, 4.012], [-2.006, 2.846, 4.012], [-8.024, 4.398, 4.012], [-4.012, 4.398, 4.012], [-12.035, 4.398, 4.012], [-8.024, 0.0, 6.018], [-10.03, 1.294, 6.018], [-4.012, 0.0, 6.018], [-6.018, 1.294, 6.018], [-12.035, 0.0, 6.018], [-2.006, 1.294, 6.018], [-4.005, 4.36, 7.917], [-0.025, 4.319, 7.95], [-8.009, 4.381, 8.01], [-6.001, 2.811, 8.103], [-10.024, 2.798, 8.1], [-2.034, 2.774, 8.116], [-4.001, 5.673, 9.853], [-0.181, 5.567, 9.931], [-7.826, 5.676, 10.001], [-10.065, 1.071, 10.052], [-2.078, 1.325, 10.257], [-5.879, 1.395, 10.257], [-3.92, 3.966, 11.514], [-0.663, 3.942, 11.64], [-7.18, 4.035, 11.632], [-10.897, 2.086, 12.248], [-5.458, 2.592, 12.799], [-2.402, 2.434, 12.832], [-3.943, 1.038, 13.026], [-5.452, 5.281, 13.02], [-2.398, 5.153, 13.032], [-6.913, 1.151, 13.149], [-9.912, 4.004, 13.13], [-0.953, 1.015, 13.174], [-8.303, 2.67, 13.316], [-8.347, 5.368, 13.337], [-11.528, 5.229, 13.335], [-3.824, 1.17, 15.057], [-0.897, 3.927, 14.998], [-6.853, 3.949, 15.021], [-3.944, 3.906, 14.922], [-9.946, 1.179, 15.095], [-2.449, 5.311, 15.159], [-11.475, 2.511, 15.217], [-6.964, 1.111, 15.24], [-8.449, 5.34, 15.364], [-5.422, 2.495, 15.164], [-0.946, 1.099, 15.243], [-9.962, 3.937, 15.208], [-9.953, 1.076, 17.184], [-6.923, 3.936, 17.153], [-3.941, 1.089, 17.202], [-0.944, 3.923, 17.126], [-5.428, 5.368, 17.353], [-2.407, 2.474, 17.315], [-11.492, 5.367, 17.319], [-8.416, 2.487, 17.329], [-8.44, 5.345, 17.423], [-5.439, 2.496, 17.354], [-2.438, 5.36, 17.304], [-11.486, 2.488, 17.347], [-6.918, 1.104, 19.18], [-3.925, 3.93, 19.183], [-0.95, 1.068, 19.162], [-9.95, 3.935, 19.186], [-9.965, 1.079, 19.271], [-6.95, 3.923, 19.265], [-3.94, 1.074, 19.263], [-0.942, 3.935, 19.242], [-8.457, 2.498, 19.463], [-5.445, 5.341, 19.473], [-2.436, 2.499, 19.462], [-11.474, 5.344, 19.453], [-0.934, 1.082, 21.293], [-9.964, 3.925, 21.303], [-6.954, 1.081, 21.295], [-3.937, 3.929, 21.303], [-8.455, 5.348, 21.499], [-5.435, 2.501, 21.489], [-2.426, 5.343, 21.5], [-11.461, 2.497, 21.511], [-11.469, 5.347, 21.572], [-8.462, 2.499, 21.582], [-5.451, 5.344, 21.58], [-2.434, 2.503, 21.582], [-9.959, 1.084, 23.363], [-6.961, 3.92, 23.361], [-3.926, 1.087, 23.356], [-0.932, 3.92, 23.37], [-0.943, 1.078, 23.428], [-9.963, 3.913, 23.435], [-6.97, 1.071, 23.417], [-3.934, 3.922, 23.424], [-11.473, 2.492, 23.642], [-8.47, 5.34, 23.631], [-5.455, 2.493, 23.592], [-2.44, 5.343, 23.636]]}, "structure_relaxed_in_r2scan": {"lattice_angstrom": [[0.0, 5.692, 0.0], [-12.035, 0.0, 0.0], [2.516, -2.24, 41.913]], "species": ["N", "N", "N", "N", "Mo", "Mo", "Mo", "Mo", "Mo", "Mo", "Mo", "Mo", "Mo", "Mo", "Mo", "Mo", "Mo", "Mo", "Mo", "Mo", "N", "N", "N", "N", "P", "In", "In", "P", "P", "Al", "P", "P", "P", "Al", "Al", "In", "In", "P", "In", "P", "P", "Al", "P", "Al", "P", "Al", "P", "In", "In", "In", "P", "P", "P", "Al", "P", "Al", "P", "Al", "P", "In", "In", "In", "P", "P", "P", "Al", "P", "Al", "P", "Al", "P", "In", "In", "In", "P", "P", "P", "Al", "P", "Al", "P", "Al", "P", "P", "P", "P", "In", "In", "In", "Al", "Al", "Al", "P", "P", "P", "P", "P", "P", "In", "Mo", "Mo", "N", "Mo", "Mo", "N", "N", "N", "Mo", "Mo", "Mo", "Mo", "Mo", "Mo", "Mo", "Mo", "N", "N", "Mo", "N", "N", "Mo", "Mo", "N", "N", "N", "N", "Mo", "Mo", "Mo", "Mo", "Mo", "Mo", "Mo", "Mo", "Mo", "Mo", "Mo", "Mo", "Mo", "Mo", "Mo", "Mo", "N", "N", "N", "N", "N", "N", "N", "N", "Mo", "Mo", "Mo", "Mo", "Mo", "Mo", "Mo", "Mo", "Mo", "Mo", "Mo", "Mo", "Mo", "Mo", "Mo", "Mo", "N", "N", "N", "N"], "cartesian_positions_angstrom": [[-0.533, 3.444, -16.295], [-6.513, 3.453, -16.332], [-3.501, 0.64, -16.295], [-9.552, 0.634, -16.326], [-11.05, 4.878, -16.201], [-5.027, 4.905, -16.218], [-8.04, 2.06, -16.127], [-8.019, 4.911, -16.082], [-2.023, 2.046, -16.01], [-11.05, 2.047, -16.009], [-5.013, 2.038, -16.011], [-2.005, 4.898, -15.913], [-9.425, 0.6, -14.237], [-6.637, 3.508, -14.219], [-6.572, 0.586, -14.252], [-9.487, 3.521, -14.222], [-0.505, 0.569, -14.151], [-0.512, 3.431, -14.126], [-3.544, 3.481, -14.163], [-3.5, 0.611, -14.123], [-11.0, 4.9, -14.146], [-5.067, 4.902, -14.159], [-8.03, 2.045, -14.018], [-2.019, 2.039, -13.879], [-8.039, 4.87, -12.517], [-10.958, 2.161, -12.139], [-5.092, 2.176, -12.154], [-0.91, 4.832, -12.047], [-3.122, 4.839, -12.048], [-8.02, 5.68, -10.214], [-2.0, 1.589, -10.144], [-5.914, 1.2, -10.01], [-10.135, 1.182, -10.002], [-0.236, 5.76, -9.864], [-3.778, 5.775, -9.868], [-6.012, 2.85, -8.048], [-10.032, 2.847, -8.05], [-8.023, 4.414, -8.132], [-2.007, 2.828, -8.005], [-3.995, 4.375, -7.979], [-0.015, 4.368, -7.973], [-8.024, 0.0, -6.018], [-10.03, 1.294, -6.018], [-4.012, 0.0, -6.018], [-6.018, 1.294, -6.018], [-12.035, 0.0, -6.018], [-2.006, 1.294, -6.018], [-10.03, 2.846, -4.012], [-6.018, 2.846, -4.012], [-2.006, 2.846, -4.012], [-8.024, 4.398, -4.012], [-4.012, 4.398, -4.012], [-12.035, 4.398, -4.012], [-8.024, 0.0, -2.006], [-10.03, 1.294, -2.006], [-4.012, 0.0, -2.006], [-6.018, 1.294, -2.006], [-12.035, 0.0, -2.006], [-2.006, 1.294, -2.006], [-10.03, 2.846, 0.0], [-6.018, 2.846, 0.0], [-2.006, 2.846, 0.0], [-8.024, 4.398, 0.0], [-4.012, 4.398, 0.0], [-12.035, 4.398, 0.0], [-8.024, 0.0, 2.006], [-10.03, 1.294, 2.006], [-4.012, 0.0, 2.006], [-6.018, 1.294, 2.006], [-12.035, 0.0, 2.006], [-2.006, 1.294, 2.006], [-10.03, 2.846, 4.012], [-6.018, 2.846, 4.012], [-2.006, 2.846, 4.012], [-8.024, 4.398, 4.012], [-4.012, 4.398, 4.012], [-12.035, 4.398, 4.012], [-8.024, 0.0, 6.018], [-10.03, 1.294, 6.018], [-4.012, 0.0, 6.018], [-6.018, 1.294, 6.018], [-12.035, 0.0, 6.018], [-2.006, 1.294, 6.018], [-3.999, 4.352, 7.92], [-0.022, 4.328, 7.959], [-8.017, 4.37, 8.004], [-6.004, 2.81, 8.094], [-10.032, 2.785, 8.107], [-2.018, 2.773, 8.113], [-3.972, 5.717, 9.823], [-0.166, 5.566, 9.952], [-7.85, 5.678, 9.98], [-10.065, 1.076, 10.072], [-2.053, 1.353, 10.263], [-5.888, 1.384, 10.228], [-3.908, 4.093, 11.542], [-0.598, 4.012, 11.729], [-7.272, 4.143, 11.707], [-10.791, 2.159, 12.3], [-5.49, 2.595, 12.639], [-2.42, 2.495, 12.729], [-3.968, 1.07, 13.005], [-5.482, 5.323, 13.11], [-2.418, 5.263, 13.147], [-6.926, 1.221, 13.2], [-9.921, 4.112, 13.375], [-0.974, 1.117, 13.243], [-8.285, 2.772, 13.475], [-8.414, 5.535, 13.485], [-11.58, 5.331, 13.499], [-3.986, 1.432, 14.95], [-0.893, 4.128, 15.153], [-6.954, 4.066, 15.184], [-4.107, 4.093, 15.009], [-10.0, 1.293, 15.184], [-2.603, 5.479, 15.257], [-11.542, 2.643, 15.37], [-6.956, 1.237, 15.323], [-8.475, 5.524, 15.534], [-5.479, 2.668, 15.586], [-1.088, 1.294, 15.281], [-10.018, 4.087, 15.447], [-10.024, 1.222, 17.292], [-6.997, 4.103, 17.342], [-4.013, 1.236, 17.269], [-1.043, 4.065, 17.277], [-5.466, 5.505, 17.484], [-2.485, 2.597, 17.45], [-11.562, 5.508, 17.394], [-8.525, 2.664, 17.435], [-8.547, 5.48, 17.61], [-5.53, 2.639, 17.622], [-2.514, 5.503, 17.468], [-11.544, 2.654, 17.504], [-7.004, 1.24, 19.337], [-4.009, 4.068, 19.325], [-1.05, 1.207, 19.274], [-10.047, 4.068, 19.293], [-10.053, 1.237, 19.441], [-7.021, 4.068, 19.497], [-3.999, 1.218, 19.435], [-1.02, 4.084, 19.417], [-8.543, 2.65, 19.601], [-5.513, 5.498, 19.639], [-2.506, 2.652, 19.625], [-11.551, 5.496, 19.568], [-1.006, 1.23, 21.42], [-10.044, 4.07, 21.427], [-7.03, 1.22, 21.45], [-4.011, 4.077, 21.448], [-8.538, 5.497, 21.631], [-5.526, 2.657, 21.553], [-2.503, 5.495, 21.605], [-11.544, 2.645, 21.638], [-11.539, 5.499, 21.717], [-8.539, 2.651, 21.736], [-5.526, 5.489, 21.755], [-2.5, 2.658, 21.751], [-10.038, 1.241, 23.493], [-7.047, 4.063, 23.468], [-3.995, 1.24, 23.467], [-1.01, 4.063, 23.489], [-1.006, 1.246, 23.603], [-10.024, 4.059, 23.603], [-7.058, 1.229, 23.612], [-3.982, 4.075, 23.616], [-11.536, 2.657, 23.833], [-8.553, 5.496, 23.784], [-5.522, 2.656, 23.715], [-2.488, 5.507, 23.774]]}}, {"contact_face": "(110)", "contact_strains_percent": [1.3, -5.4], "area_angstrom2": 45.7, "formula": "Al12In10Mo40N18P26", "electron_barrier_eV": 0.76, "hole_barrier_eV": 1.47, "interface_energy_J_per_m2": 0.98, "rough_electron_barriers_at_the_semiconductors_upper_and_lower_faces_from_the_field_in_its_middle_eV": [0.54, 0.98], "k_mesh": [6, 4, 1], "largest_force_eV_per_angstrom": 0.115, "relaxation_settled": true, "thickest_mixed_layer_angstrom": 0.0, "contact_atoms": 58, "contact_atoms_over_3.6_angstrom_from_the_semiconductors": 38, "structure_from_the_learned_potential": {"lattice_angstrom": [[0.0, 5.692, 0.0], [-8.024, 0.0, 0.0], [2.407, -1.254, 38.272]], "species": ["Mo", "Mo", "Mo", "N", "Mo", "N", "Mo", "Mo", "Mo", "Mo", "N", "N", "Mo", "Mo", "Mo", "Mo", "N", "P", "P", "P", "Al", "P", "Al", "In", "In", "P", "P", "Al", "P", "Al", "P", "In", "In", "P", "P", "Al", "P", "Al", "P", "In", "In", "P", "P", "Al", "P", "Al", "P", "In", "In", "P", "P", "Al", "P", "Al", "P", "P", "In", "P", "In", "Al", "P", "Al", "P", "P", "P", "N", "Mo", "Mo", "Mo", "Mo", "Mo", "N", "Mo", "N", "Mo", "Mo", "N", "Mo", "N", "Mo", "Mo", "Mo", "N", "N", "Mo", "Mo", "Mo", "Mo", "N", "N", "Mo", "Mo", "Mo", "Mo", "N", "N", "Mo", "Mo", "Mo", "Mo", "N", "N", "Mo", "Mo", "Mo", "Mo"], "cartesian_positions_angstrom": [[-2.208, 5.39, -15.35], [-6.237, 2.553, -15.346], [-6.474, 5.388, -15.35], [-0.354, 2.569, -15.376], [-2.472, 2.575, -15.318], [-4.346, 5.408, -15.306], [-0.379, 1.086, -13.9], [-0.221, 3.992, -13.848], [-4.237, 1.151, -13.815], [-4.468, 3.889, -13.82], [-6.319, 1.087, -13.749], [-2.349, 4.088, -13.675], [-6.377, 2.553, -12.347], [-6.433, 5.316, -12.331], [-2.416, 2.572, -12.236], [-1.751, 5.585, -12.216], [-3.561, 0.889, -12.013], [-4.536, 3.778, -11.424], [-0.233, 3.772, -11.382], [-6.095, 1.286, -10.215], [-3.999, 5.839, -10.226], [-1.909, 1.362, -10.025], [-8.01, 5.691, -9.853], [-5.964, 2.826, -8.061], [-2.05, 2.919, -7.972], [-4.033, 4.48, -8.087], [-7.999, 4.347, -7.941], [-4.012, 0.0, -6.018], [-6.018, 1.294, -6.018], [-8.024, 0.0, -6.018], [-2.006, 1.294, -6.018], [-6.018, 2.846, -4.012], [-2.006, 2.846, -4.012], [-4.012, 4.398, -4.012], [-8.024, 4.398, -4.012], [-4.012, 0.0, -2.006], [-6.018, 1.294, -2.006], [-8.024, 0.0, -2.006], [-2.006, 1.294, -2.006], [-6.018, 2.846, 0.0], [-2.006, 2.846, 0.0], [-4.012, 4.398, 0.0], [-8.024, 4.398, 0.0], [-4.012, 0.0, 2.006], [-6.018, 1.294, 2.006], [-8.024, 0.0, 2.006], [-2.006, 1.294, 2.006], [-6.018, 2.846, 4.012], [-2.006, 2.846, 4.012], [-4.012, 4.398, 4.012], [-8.024, 4.398, 4.012], [-4.012, 0.0, 6.018], [-6.018, 1.294, 6.018], [-8.024, 0.0, 6.018], [-2.006, 1.294, 6.018], [-0.009, 4.328, 7.913], [-5.982, 2.869, 8.006], [-4.013, 4.448, 8.123], [-2.054, 2.848, 8.024], [-8.019, 5.785, 9.749], [-6.08, 1.345, 10.086], [-4.013, 5.797, 10.143], [-1.94, 1.324, 10.097], [-0.044, 4.012, 11.31], [-4.049, 2.877, 11.621], [-4.03, 5.555, 12.058], [-6.229, 5.613, 12.237], [-1.812, 2.665, 12.196], [-6.318, 2.6, 12.254], [-1.811, 5.487, 12.242], [-4.154, 1.257, 13.6], [-5.946, 4.113, 13.695], [-3.778, 4.211, 13.66], [-2.027, 1.29, 13.67], [-0.038, 4.08, 13.788], [-7.947, 1.26, 13.836], [-3.942, 2.727, 15.18], [-5.811, 5.568, 15.198], [-7.921, 5.507, 15.314], [-6.017, 2.631, 15.225], [-1.85, 2.707, 15.261], [-2.029, 5.549, 15.224], [-6.076, 1.262, 16.785], [-2.076, 4.155, 16.769], [-3.984, 1.272, 16.727], [-8.023, 4.091, 16.827], [-8.14, 1.295, 16.786], [-4.138, 4.13, 16.748], [-3.862, 5.559, 18.296], [-7.862, 2.691, 18.361], [-1.914, 2.731, 18.293], [-5.926, 5.55, 18.299], [-5.794, 2.698, 18.313], [-1.804, 5.54, 18.347], [-6.051, 4.147, 19.819], [-2.058, 1.328, 19.828], [-3.974, 4.144, 19.856], [-8.004, 1.298, 19.898], [-8.108, 4.142, 19.864], [-4.118, 1.302, 19.825], [-3.87, 2.703, 21.394], [-7.871, 5.587, 21.43], [-1.93, 5.568, 21.329], [-5.97, 2.757, 21.386], [-5.788, 5.542, 21.394], [-1.78, 2.737, 21.387]]}, "structure_relaxed_in_r2scan": {"lattice_angstrom": [[0.0, 5.692, 0.0], [-8.024, 0.0, 0.0], [2.474, -1.201, 38.334]], "species": ["Mo", "Mo", "Mo", "N", "Mo", "N", "Mo", "Mo", "Mo", "Mo", "N", "N", "Mo", "Mo", "Mo", "Mo", "N", "P", "P", "P", "Al", "P", "Al", "In", "In", "P", "P", "Al", "P", "Al", "P", "In", "In", "P", "P", "Al", "P", "Al", "P", "In", "In", "P", "P", "Al", "P", "Al", "P", "In", "In", "P", "P", "Al", "P", "Al", "P", "P", "In", "P", "In", "Al", "P", "Al", "P", "P", "P", "N", "Mo", "Mo", "Mo", "Mo", "Mo", "N", "Mo", "N", "Mo", "Mo", "N", "Mo", "N", "Mo", "Mo", "Mo", "N", "N", "Mo", "Mo", "Mo", "Mo", "N", "N", "Mo", "Mo", "Mo", "Mo", "N", "N", "Mo", "Mo", "Mo", "Mo", "N", "N", "Mo", "Mo", "Mo", "Mo"], "cartesian_positions_angstrom": [[-2.268, 5.384, -15.359], [-6.266, 2.533, -15.407], [-6.46, 5.373, -15.391], [-0.354, 2.572, -15.416], [-2.456, 2.562, -15.305], [-4.368, 5.413, -15.313], [-0.408, 1.096, -13.935], [-0.306, 3.984, -13.854], [-4.293, 1.137, -13.817], [-4.49, 3.871, -13.866], [-6.357, 1.108, -13.805], [-2.394, 4.189, -13.619], [-6.456, 2.508, -12.33], [-6.424, 5.367, -12.352], [-2.432, 2.625, -12.262], [-1.736, 5.648, -12.224], [-3.572, 0.906, -12.049], [-4.594, 3.782, -11.465], [-0.266, 3.828, -11.407], [-6.119, 1.3, -10.2], [-4.023, 5.847, -10.286], [-1.946, 1.38, -10.029], [-8.042, 5.71, -9.848], [-5.96, 2.828, -8.061], [-2.062, 2.921, -7.971], [-4.04, 4.489, -8.098], [-8.004, 4.344, -7.939], [-4.012, 0.0, -6.018], [-6.018, 1.294, -6.018], [-8.024, 0.0, -6.018], [-2.006, 1.294, -6.018], [-6.018, 2.846, -4.012], [-2.006, 2.846, -4.012], [-4.012, 4.398, -4.012], [-8.024, 4.398, -4.012], [-4.012, 0.0, -2.006], [-6.018, 1.294, -2.006], [-8.024, 0.0, -2.006], [-2.006, 1.294, -2.006], [-6.018, 2.846, 0.0], [-2.006, 2.846, 0.0], [-4.012, 4.398, 0.0], [-8.024, 4.398, 0.0], [-4.012, 0.0, 2.006], [-6.018, 1.294, 2.006], [-8.024, 0.0, 2.006], [-2.006, 1.294, 2.006], [-6.018, 2.846, 4.012], [-2.006, 2.846, 4.012], [-4.012, 4.398, 4.012], [-8.024, 4.398, 4.012], [-4.012, 0.0, 6.018], [-6.018, 1.294, 6.018], [-8.024, 0.0, 6.018], [-2.006, 1.294, 6.018], [-0.012, 4.336, 7.918], [-5.976, 2.874, 8.013], [-4.008, 4.46, 8.123], [-2.064, 2.84, 8.041], [-8.003, 5.818, 9.744], [-6.037, 1.36, 10.094], [-3.989, 5.755, 10.192], [-1.926, 1.363, 10.149], [-0.015, 4.104, 11.335], [-3.997, 2.963, 11.659], [-4.04, 5.582, 12.104], [-6.205, 5.641, 12.252], [-1.757, 2.729, 12.262], [-6.309, 2.685, 12.221], [-1.862, 5.581, 12.298], [-3.966, 1.309, 13.607], [-5.912, 4.178, 13.704], [-3.78, 4.257, 13.728], [-1.886, 1.334, 13.754], [0.038, 4.206, 13.816], [-7.822, 1.39, 13.871], [-3.984, 2.76, 15.242], [-5.872, 5.619, 15.259], [-7.996, 5.639, 15.345], [-6.061, 2.787, 15.296], [-1.918, 2.806, 15.322], [-2.035, 5.639, 15.331], [-5.833, 1.341, 16.801], [-1.826, 4.205, 16.848], [-3.768, 1.368, 16.811], [-7.764, 4.207, 16.852], [-7.933, 1.361, 16.868], [-3.935, 4.205, 16.781], [-3.997, 5.612, 18.338], [-8.012, 2.801, 18.391], [-2.074, 2.781, 18.365], [-6.075, 5.634, 18.37], [-5.9, 2.769, 18.348], [-1.894, 5.636, 18.373], [-5.85, 4.2, 19.867], [-1.82, 1.373, 19.907], [-3.764, 4.202, 19.883], [-7.767, 1.35, 19.885], [-7.957, 4.211, 19.915], [-3.921, 1.34, 19.891], [-3.986, 2.766, 21.42], [-7.983, 5.678, 21.487], [-2.041, 5.604, 21.404], [-6.077, 2.781, 21.398], [-5.898, 5.61, 21.418], [-1.876, 2.78, 21.436]]}}], "notes_on_the_results": {"notes": ["in cells 1 and 2 the two interfaces together are rich in the semiconductor's anions, as the search could choose among a face's endings and add atoms; a real contact with fewer to draw on could have another barrier", "the search could add or remove atoms at the chemical potentials given, as if from a reservoir, and the interface energy includes what that gained; had the two crystals been their only source, with pure elements left over or the alloy's proportions shifted, the same cells would give 1.31 J/m², or less if those elements reacted in turn", "the learned potential has this contact's own cell up to 4% from r²SCAN's, so its choice of cells, and the strain energy that the interface energy rests on, are less sure"]}, "run_times": ["structure search with the learned potential PET-MAD, 2 runs (106 to 170 atoms): 486 to 648 s each on 16 vCPUs (AMD EPYC).", "r²SCAN relaxation in our DFT code, 2 runs (106 to 170 atoms): 131 to 589 s each on 16 vCPUs (AMD EPYC).", "r²SCAN single point in our DFT code (170 atoms): 742 s on 16 vCPUs (AMD EPYC).", "r²SCAN single point in our DFT code (106 atoms): 144 s on 16 vCPUs (AMD EPYC)."]}